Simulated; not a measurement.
{"formula": "Pt15AgZn4", "space_group": "P4/mmm", "property": "electric field gradients and quadrupole couplings", "method": {"name": "r²SCAN", "program": "dft", "known_error": "These runs use's own PAW data, which differ from the ground state's."}, "notes": ["The gradients are for atoms at rest. Vzz is the tensor's principal value of largest size. A coupling is the size of eQVzz/h, for the isotope's tabulated quadrupole moment Q (Stone, IAEA, INDC(NDS)-0833, 2021). A site's number counts its element's sites in the structure's order.", "Spin–orbit coupling is left out, which can move the gradients at and beside Pt. In our tests it moved some heavy elements' by next to nothing, and Bi's in Bi₂Se₃ by over half."], "caution": "Some of these results are doubtful; see the notes after them.", "values": {"sites": {"Pt1": {"Vzz_1e21_V_per_m2": -1.53, "asymmetry": 0.0, "Vzz_axis": "along c"}, "Pt2": {"Vzz_1e21_V_per_m2": -7.65, "asymmetry": 0.05, "Vzz_axis": "at right angles to c"}, "Pt3": {"Vzz_1e21_V_per_m2": -8.29, "asymmetry": 0.0, "Vzz_axis": "along c"}, "Pt4": {"Vzz_1e21_V_per_m2": -7.81, "asymmetry": 0.0, "Vzz_axis": "along c"}, "Pt5": {"Vzz_1e21_V_per_m2": -7.38, "asymmetry": 0.13, "Vzz_axis": "at right angles to c"}, "Pt6": {"Vzz_1e21_V_per_m2": -9.01, "asymmetry": 0.13, "Vzz_axis": "at right angles to c"}, "Ag": {"Vzz_1e21_V_per_m2": null}, "Zn1": {"Vzz_1e21_V_per_m2": -0.41, "asymmetry": 0.0, "isotope": "67Zn", "quadrupole_coupling_size_MHz": 1.21, "highest_NQR_line_MHz": 0.363}, "Zn2": {"Vzz_1e21_V_per_m2": null}}}, "structure": {"cell": {"a": 3.914, "c": 19.514}, "sites": [["Pt", "1a", 0, 0, 0], ["Pt", "2e", 0, 0.5, 0.5], ["Pt", "2g", 0, 0, 0.2028], ["Pt", "2g", 0, 0, 0.4005], ["Pt", "4i", 0, 0.5, 0.1045], ["Pt", "4i", 0, 0.5, 0.3016], ["Ag", "1c", 0.5, 0.5, 0], ["Zn", "2h", 0.5, 0.5, 0.2027], ["Zn", "2h", 0.5, 0.5, 0.4013]], "relaxed_in": "r²SCAN", "starting_structure": "a calculated one from the Alexandria database"}, "ground_state": {"method": "r²SCAN", "program": "dft", "energy_above_hull_meV_per_atom": 14, "magnetic_order": "none"}, "notes_on_the_results": {"notes": ["In 10²¹ V/m², Vzz comes out as +0.24 (asymmetry 0.00) at Ag and −0.11 (asymmetry 0.00) at Zn2. That isn't given as a value, since it changes much with the k-points.", "At Pt1, a coarser mesh of k-points changes the gradient by 5%.", "At Pt2, a coarser mesh of k-points changes the gradient by 7%.", "At Pt4, a coarser mesh of k-points changes the gradient by 7%.", "At Pt6, a coarser mesh of k-points changes the gradient by 6%.", "By Löwdin's projections in the DFT code, Pt3's d orbitals hold 9.04 electrons, and dxy + dx²−y² − (dxz + dyz)/2 − dz² is +0.11, with z along the axis of Vzz; Pt4's d orbitals hold 9.05 electrons, and dxy + dx²−y² − (dxz + dyz)/2 − dz² is +0.11, with z along the axis of Vzz; Pt6's d orbitals hold 9.05 electrons, and dxy + dx²−y² − (dxz + dyz)/2 − dz² is +0.11, with z along the axis of Vzz. These counts move charge from anions to cations, so they compare only between sites with like neighbours, and to about 0.03 electron. A positive imbalance makes Vzz more positive, but uneven p orbitals, which aren't counted, often outweigh it.", "The gradient at Pt1, Pt2, Pt3, Pt4, Pt5 and Pt6 is what is left of large parts that cancel.", "At Zn1, a coarser mesh of k-points may change the gradient by up to a quarter, or by 0.04 × 10²¹ V/m² where it is small.", "We haven't compared a gradient at Pt1, Pt2, Pt3, Pt4, Pt5 and Pt6 with measurement, so the known error doesn't cover it."]}, "run_times": {"this_property": ["r²SCAN single point with electric field gradients (20 atoms, 676 k-points): 2.4 min on 4 vCPUs (Intel Xeon).", "r²SCAN single point with electric field gradients on a coarser k-mesh as a check (20 atoms, 324 k-points): 1.8 min on 4 vCPUs (Intel Xeon).", "r²SCAN single point (20 atoms, 864 k-points): 62 s on 16 vCPUs (Intel Xeon).", "Together these used 33 vCPU-minutes."]}}